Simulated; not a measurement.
{"formula": "CsPrS2", "space_group": "R-3m", "property": "point defect", "of": {"defect": "Cs vacancy"}, "method": {"name": "HSE06 supercell at one k-point, with the atoms held where r²SCAN+rVV10 left them after a search in PBEsol, and corrected for its size", "program": "VASP 6.6.1, with our DFT code for the band gap and the permittivities, and pydefect 0.10.1 for the correction", "known_error": "This sort of defect wasn't checked systematically, but donors' levels deeper than 0.1 eV were 0.3 eV from measured ones on average, and anion vacancies' 0.5 eV; it binds localised holes less deeply than our study in r²SCAN, by up to 2 eV in the widest gaps."}, "notes": ["Charges from +1 to −1 were calculated, in a supercell of 48 atoms whose images lie 12.0 Å apart. There, at one mean-value k-point, away from Γ, VASP relaxed five defect structures with PBEsol, and then, with r²SCAN+rVV10, the best at each charge that the defect held. A relaxation stops, often at its first step in the second functional, once it is predicted to gain under 4 meV more in the first or 8 meV in the second, and that gain is counted. One that runs out of steps may have up to 50 meV left. The size correction (after Kumagai and Oba) uses a static permittivity of 8.7 to 14.5 by axis.", "The remaining notes are on the crystal's structure and ground state.", "Pr is calculated as trivalent, with its 4f electrons held in the core, so their moment and levels are left out. Its PAW file is pslibrary's, regenerated with an added f projector that was set by agreement with VASP.", "The gap in r²SCAN+rVV10 is usually too narrow, but the 4f levels that are left out, above all Pr's and Tb's, can really lie inside a wide gap, and make the real one narrower still."], "caution": "Some of these results are doubtful; see the notes after them.", "structure": {"cell": {"a": 4.242, "c": 24.194}, "sites": [["Cs", "3a", 0, 0, 0], ["Pr", "3b", 0, 0, 0.5], ["S", "6c", 0, 0, 0.23]], "relaxed_in": "r²SCAN+rVV10", "starting_structure": "a calculated one from the Materials Project"}, "values": {"host_band_gap_eV": 3.01, "stable_charges": [0, -1], "further_charges_may_be_stable": true, "transition_levels": [{"charges": "0/-1", "above_valence_band_eV": null, "below_conduction_band_eV": null}]}, "ground_state": {"method": "r²SCAN+rVV10", "program": "our DFT code", "energy_above_hull_meV_per_atom": 0, "magnetic_order_without_4f_moments": "none"}, "notes_on_the_results": {"notes": ["VASP then ran HSE06 on two of the defect's structures and on the perfect cell, with the atoms held. Those are the states that were stable in r²SCAN or might become so, and the hybrid hasn't tested any other charge. The valence-band top is the perfect cell's highest level, moved by r²SCAN's step from its k-point to the true top, and the gap of 3.0 eV is HSE06's by our DFT code. The 4f electrons of Pr are held in the core, so any band edge, level or trapping that they would bring is left out.", "As the Fermi level rises through the gap, the defect's charge goes from 0 to −1. (0/−1) isn't settled: at a charge of 0, the study in r²SCAN, with self-interaction taken out, traps its hole, and the hybrid binds it less than that study does, and by under 0.6 eV if at all, on a structure from that study. It isn't known whether the defect can turn positive.", "Counting from the valence-band top, the study from r²SCAN+rVV10's energies, in the same gap, has (0/−1) at 0.40 eV. That study's energy at a charge of 0 isn't plain r²SCAN's, whose self-interaction tends to spread a carrier. The trapped hole's energy is taken from its orbital, as calculated in the same structure without that carrier.", "At a charge of −1, its 6 nearest S (at first 3.50 Å away) move about 0.05 Å outwards, and its 6 nearest Cs (at first 4.24 Å away) move about 0.15 Å inwards.", "In HSE06 some of the charge is in a band at a charge of 0, so that state is left out.", "With self-interaction taken out, the study in r²SCAN traps a hole 0.40 eV from the valence-band top, at a charge of 0. Methods can differ by half an eV or more on such a carrier, even on one structure.", "These further numbers aren't settled. A state at a charge of 0 isn't counted, since some of the charge is in a band. If it is counted, then by HSE06's own states, at 0 and −1, (0/−1) lies 0.19 eV above the valence-band top. The energy of so spread a hole depends on the cell. At its one k-point, the perfect crystal's highest filled level lies 0.14 eV below the valence-band top, and the hole gains up to 0.09 eV by exchange with itself.", "No starting structure put a second hole into the first one's distortion, so a state with two may lie lower than any here, which would deepen its level or add one.", "The study in r²SCAN has these doubts, which the hybrid hasn't tested. With the Fermi level at the valence-band top, Pr on Cs's site and a distant vacancy of Pr together cost 1.1 eV less, so there this vacancy may turn into such a pair.", "HSE06 often makes so wide a gap too narrow, by a few tenths of an eV or, in the widest, by over 2 eV, so levels may lie further from one edge or both than is given, and one just inside the true gap may be missed.", "Another form of this crystal is 3 meV per atom lower, so this one may be unstable to a distortion that this supercell can't hold."]}, "run_times": {"this_property": ["Our DFT code, r²SCAN single point, 2 runs (4 atoms): 6 s (81 k-points) and 9 s (392 k-points) on 4 vCPUs (Intel Xeon).", "Our DFT code, r²SCAN single point with band energies, 3 runs (4 atoms): from 6 s (81 k-points, bands at 50 k-points) to 6 s (196 k-points, bands at 4 k-points) on 4 vCPUs (Intel Xeon), summing to 18 s.", "Our DFT code, HSE06 single point with band energies (4 atoms, 81 k-points, bands at 1 k-point): 16 s on 16 vCPUs (Intel Xeon).", "Our DFT code, r²SCAN DFPT Γ-point phonons, permittivity and Born charges with their ground state (4 atoms, 196 k-points, 256-point k-mesh for the field's response in a reduced basis, 672-point k-mesh for the sum of the electric susceptibility): 1.8 min on 16 vCPUs (Intel Xeon).", "pydefect, finite-size charge corrections, 8 runs: 2 to 3 s each on 4 vCPUs, summing to 20 s.", "Its runs, timed or not, include those on the perfect crystal, and the semilocal search for the defect's structures."]}}